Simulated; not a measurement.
{"formula": "ErPdIn", "space_group": "P-62m", "property": "electric field gradients and quadrupole couplings", "method": {"name": "r²SCAN", "program": "our DFT code", "known_error": "In our tests on 74 crystals, 83 quadrupole couplings of various elements lay typically 10% from the measured ones, and within 25% four times in five, though small ones can be far off."}, "notes": ["The gradients are for atoms at rest. Vzz is the tensor's principal value of largest size. A coupling is the size of eQVzz/h, for the isotope's tabulated quadrupole moment Q (Stone, IAEA, INDC(NDS)-0833, 2021). A site's number counts its element's sites in the structure's order.", "Spin–orbit coupling is left out, which can move the gradients at and beside In. In our tests it moved some heavy elements' by next to nothing, and Bi's in Bi₂Se₃ by over half.", "In our tests on five metals of lanthanides with 4f in the core, each relaxed in both codes, our DFT code's and VASP's gradients at atoms other than the lanthanide and Pt differed by up to a quarter, and small ones and their asymmetries by more.", "Any hyperfine field from the 4f moments of Er is left out.", "The remaining notes are on the crystal's structure and ground state.", "Er is calculated as trivalent, with its 4f electrons held in the core, so their moment and levels are left out. Its PAW file is pslibrary's, regenerated with an added f projector that was set by agreement with VASP."], "caution": "Some of these results are doubtful; see the notes after them.", "values": {"sites": {"Er": {"Vzz_1e21_V_per_m2": null}, "Pd1": {"Vzz_1e21_V_per_m2": 4.42, "asymmetry": 0.0, "isotope": "105Pd", "quadrupole_coupling_size_MHz": 70.5, "highest_NQR_line_MHz": 21.2}, "Pd2": {"Vzz_1e21_V_per_m2": 15.4, "asymmetry": 0.0, "isotope": "105Pd", "quadrupole_coupling_size_MHz": 245, "highest_NQR_line_MHz": 73.5}, "In": {"Vzz_1e21_V_per_m2": -6.11, "asymmetry": 0.58, "Vzz_axis": "at right angles to c", "isotope": "115In", "quadrupole_coupling_size_MHz": 114, "highest_NQR_line_MHz": 18.5}}}, "structure": {"cell": {"a": 7.653, "c": 3.757}, "sites": [["Er", "3f", 0.4069, 0, 0], ["Pd", "1a", 0, 0, 0], ["Pd", "2d", "1/3", "2/3", 0.5], ["In", "3g", 0.7387, 0, 0.5]], "relaxed_in": "r²SCAN", "starting_structure": "a calculated one from the Materials Project"}, "ground_state": {"method": "r²SCAN", "program": "our DFT code", "energy_above_hull_meV_per_atom": 0, "magnetic_order_without_4f_moments": "none"}, "notes_on_the_results": {"notes": ["In 10²¹ V/m², Vzz comes out as +5.54 (asymmetry 0.27) at Er. That isn't given as a value, since the 4f electrons are frozen as a round shell, which leaves out their own gradient.", "By Löwdin's projections, In's p orbital along the axis of Vzz holds 0.89 electrons, and the two across it 0.76 each on average. These counts move charge from anions to cations, so they compare only between sites with like neighbours, and to about 0.03 electron. In our tests an imbalance of under 0.2 electron followed the gradient poorly.", "The gradient at Pd1 and Pd2 is what is left of large parts that cancel. In our repeats of gradients over 0.3 × 10²¹ V/m² that passed our other checks, our DFT code's and VASP's sizes differed by over a quarter at 3 of 36 sites of Pd and 12 of 55 of Pt.", "At Pd1 and Pd2, a coarser mesh of k-points may change the gradient by up to a quarter, or by 0.04 × 10²¹ V/m² where it is small.", "The remaining notes are on the crystal's structure and ground state.", "Learned potentials relaxed some other structures of this formula and put them higher, and DFT didn't calculate them, so one may still be lower."]}, "run_times": {"this_property": ["Our DFT code, r²SCAN single point with electric field gradients (9 atoms, 2,662 k-points): 30 s on 16 vCPUs (AMD EPYC).", "Our DFT code, r²SCAN single point with electric field gradients (9 atoms, 1,377 k-points): 58 s on 4 vCPUs (AMD EPYC).", "Our DFT code, r²SCAN single point (9 atoms, 637 k-points): 36 s on 4 vCPUs (AMD EPYC).", "Together these used 14 vCPU-minutes."]}}